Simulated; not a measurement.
{"formula": "Sc5NiRu4", "space_group": "P4/mmm", "property": "plasma frequency and Fermi velocity", "method": {"name": "r²SCAN", "program": "The DFT code and BoltzTraP2 26.3.1", "known_error": "In our tests on 28 metals, its plasma frequencies missed the measured ones by 13% in the median and were mostly too high, most of all in the magnets Fe and FeSn, at 1.7 and 2.6 times the measured."}, "notes": ["BoltzTraP2 interpolated the bands from 2079 irreducible k-points. The sums over the Fermi surface are at 300 K, without spin–orbit coupling. The plasma frequency is Drude's, unscreened. All electrons are taken to have one mean free path λ, which isn't calculated. Correlations that make electrons heavier are left out."], "structure": {"cell": {"a": 3.197, "c": 15.791}, "sites": [["Sc", "1a", 0, 0, 0], ["Sc", "2g", 0, 0, 0.201], ["Sc", "2g", 0, 0, 0.4001], ["Ni", "1d", 0.5, 0.5, 0.5], ["Ru", "2h", 0.5, 0.5, 0.1015], ["Ru", "2h", 0.5, 0.5, 0.3058]], "relaxed_in": "r²SCAN", "starting_structure": "a calculated one from the Open Quantum Materials Database"}, "values": {"plasma_frequency_eV": 5.54, "rms_fermi_velocity_1e5_m_per_s": 6.0, "resistivity_times_mean_free_path_1e-16_ohm_m2": 10.4, "lowest_plasma_frequency_eV": 5.51, "highest_plasma_frequency_eV": 5.59, "resistivity_times_mean_free_path_along_best_axis_1e-16_ohm_m2": 10.4, "resistivity_times_mean_free_path_along_worst_axis_1e-16_ohm_m2": 10.6}, "ground_state": {"method": "r²SCAN", "program": "dft", "energy_above_hull_meV_per_atom": 7, "magnetic_order": "none"}, "notes_on_the_results": {"notes": ["The plasma frequency is 5.51 eV in the ab plane and 5.59 along c, with a root mean square of 5.54. On their own k-mesh, these sums have 0.53 states per eV and atom at the Fermi level.", "The resistivity times λ is 10.4 × 10⁻¹⁶ Ω m² in the ab plane and 10.6 along c, with a harmonic mean of 10.4."]}, "run_times": {"this_property": ["r²SCAN single point with band energies (10 atoms, 288 k-points, bands at 63 k-points): 17 s on 4 vCPUs (AMD EPYC).", "r²SCAN single point with band energies, 9 runs (10 atoms, 288 k-points): from 12 s (bands at 144 k-points) to 34 s (bands at 1,039 k-points) on 16 vCPUs (AMD EPYC), summing to 3.0 min.", "BoltzTraP2, band interpolation and Boltzmann transport, 5 runs (10 atoms, 10 bands): from 9 s (63 irreducible k-points) to 51 s (2,079 irreducible k-points) on 4 vCPUs (AMD EPYC), summing to 1.7 min.", "Together these used 56 vCPU-minutes."]}}